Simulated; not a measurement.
{"formula": "Pd2SbTe2", "space_group": "P6_3/mmc", "property": "orbital make-up of the electronic states", "method": {"name": "r²SCAN+rVV10, with Löwdin's projections of the states", "program": "our DFT code", "known_error": "In our tests on 61 crystals, our DFT code and VASP agreed within 0.05 eV on a centre and 1 point on a share nine times in ten, but another choice of orbitals often changes a share by 10 to 60% of itself, and typically moves a centre by 0.1 eV, or by 0.3 for an early metal's d and 0.7 for a metal's p."}, "notes": ["Our DFT code projects the states on free atoms' orbitals, made orthogonal by Löwdin's method, and our own script averages over energy, so counts and shares are approximate.", "A shell's centre is the mean energy of the middle 80% of its filled states, over all its element's atoms, and its marks are the means around their 10% and 90% points. Its count includes its share of the bonds, so a formally empty shell has one too.", "Energies are from the Fermi level, and states are counted down to −12 eV, or −17 for Sb 5s, Sb 5p, Te 5s and Te 5p. A shell may have gaps between its marks, so its centre is a mean and needn't be a level. Weight in a distant band can pull a mark far out, and the centre too.", "Densities of states are of both spins, and are converged to about 5%, except beside narrow peaks and in dips. Those at the Fermi level are averaged over about 0.1 eV, so beside a steep edge they take in its tail.", "The rest of the states lies in shells that aren't named, such as most elements' outer s, or in no orbital, as between the atoms. Most metals' empty p shells aren't projected on, so their neighbours' counts and shares take in part of that weight.", "These states are calculated without spin–orbit coupling, which would split Sb 5p and Te 5p."], "structure": {"cell": {"a": 4.098, "c": 15.74}, "sites": [["Pd", "4e", 0, 0, 0.161], ["Sb", "2c", "1/3", "2/3", 0.25], ["Te", "4f", "1/3", "2/3", 0.578]], "relaxed_in": "r²SCAN+rVV10", "starting_structure": "a calculated one from the Alexandria database"}, "values": {"filled_shells": {"Pd 4d": {"electrons_per_atom": 9.2, "centre_eV": -3.63, "lower_mark_eV": -5.3, "upper_mark_eV": -1.9}, "Sb 5s": {"electrons_per_atom": 1.7, "centre_eV": -9.68, "lower_mark_eV": -11.0, "upper_mark_eV": -3.3}, "Sb 5p": {"electrons_per_atom": 3.2, "centre_eV": -3.85, "lower_mark_eV": -6.2, "upper_mark_eV": -0.9}, "Te 5s": {"electrons_per_atom": 1.9, "centre_eV": -11.51, "lower_mark_eV": -12.7, "upper_mark_eV": -6.2}, "Te 5p": {"electrons_per_atom": 4.1, "centre_eV": -3.25, "lower_mark_eV": -5.7, "upper_mark_eV": -0.7}}, "states_at_the_fermi_level_per_eV_per_atom": 0.42, "mean_states_per_eV_per_atom_in_ranges_from_the_fermi_level": {"−1.5 to 0 eV": 0.51, "−0.3 to 0 eV": 0.45, "0 to 0.3 eV": 0.41, "0 to 1.5 eV": 0.39}, "shares_at_the_fermi_level_percent": {"Te 5p": 52, "Pd 4d": 24, "Sb 5p": 14, "Sb 5s": 3, "Te 5s": 2, "the rest": 5}, "states_at_the_fermi_level_per_eV_per_atom_of_its_element": {"Pd 4d": 0.26, "Sb 5s": 0.056, "Sb 5p": 0.29, "Te 5s": 0.026, "Te 5p": 0.55}}, "ground_state": {"method": "r²SCAN+rVV10", "program": "our DFT code", "energy_above_hull_meV_per_atom": 0, "magnetic_order": "none"}, "notes_on_the_results": {"notes": ["Within 1.5 eV of the Fermi level the density of states, per eV and atom and averaged over about 0.1 eV, is highest (0.70) at the lower end of that range. Within 1.5 eV of the Fermi level it is lowest (0.22) at +1.35 eV."]}, "run_times": {"this_property": ["Our DFT code, r²SCAN+rVV10 single point with density of states (10 atoms, 300 k-points, 1,805-point k-mesh for the density of states): 22 s on 16 vCPUs (AMD EPYC)."]}}